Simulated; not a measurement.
{"formula": "Ni5Rh6Pt", "space_group": "Cmmm", "property": "magnetic ground state among collinear orders", "method": {"name": "r²SCAN", "program": "dft", "known_error": "On metals of V to Ni other than oxides and halides in our tests, it told rightly whether a magnet has a net moment or is an antiferromagnet in 82 of 96, made strong magnets' net moments 14% too large on average, and gave moments to 13 of 22 that have no magnetic order. Its competing phases and elements may have used any of our builds. Put on one zero, their energies agreed within 0.13 meV per atom in nine of ten, but about one magnetic run in fifty ended in another state."}, "notes": ["The moments are spins alone, and a site's is that within a sphere whose radius is about 0.4 of its atom's shortest bond.", "A label such as Ni1 counts that element's sites, in the structure's order.", "The values with spin–orbit coupling rest on a further run, with no atom moved and the spins started along c. All the others leave it out.", "Moments that are too large can reverse the polarisation's sign, as they do in iron.", "In our tests r²SCAN made most magnetic metals' net moments too large, a few by over half. A weak moment can be several times too large, and even a large one may not be real.", "The magnetic orders were compared without spin–orbit coupling, which is strong on Rh, and can change which is lowest."], "caution": "Some of these results are doubtful; see the notes after them.", "values": {"magnetic_order": "ferromagnetic", "kind_of_order_is_decided_in_this_method": true, "net_moment_μB_per_formula_unit": 10.01, "magnetisation_T": 0.76, "site_moments_μB": {"Ni1": 1.01, "Ni2": 1.0, "Ni3": 1.0, "Rh1": 0.8, "Rh2": 0.89, "Pt": 0.36}, "spin_polarisation_at_fermi_level_percent": -32, "with_spin_orbit": {"sizes_of_spin_moments_μB": {"Ni": 0.95, "Rh": 0.77, "Pt": 0.29}, "net_spin_moment_μB_per_formula_unit": 9.16}, "without_it_on_the_same_k_points": {"sizes_of_spin_moments_μB": {"Ni": 0.95, "Rh": {"from": 0.71, "to": 0.82}, "Pt": 0.3}, "net_spin_moment_μB_per_formula_unit": 9.25}, "list_of_orders": [{"order": "parallel spins", "energy_meV_per_magnetic_atom": 0}, {"order": "spins opposed in all of the Ni3–Ni3 pairs at 2.58 Å, all of the Ni1–Ni2 pairs at 2.62 Å and all of the Ni2–Ni3 pairs at 3.71 Å (0.8 μB on Ni, no moment on Rh and no moment on Pt)", "energy_meV_per_magnetic_atom": 34}, {"order": "spins opposed in none of the Ni2–Rh1 pairs at 2.57 Å, all of the Ni3–Ni3 pairs at 2.58 Å, none of the Ni1–Ni2 pairs at 2.62 Å and none of the Ni2–Ni3 pairs at 3.71 Å (0.7 μB on Ni, 0.4 μB on Rh and 0.2 μB on Pt)", "energy_meV_per_magnetic_atom": 37}, {"order": "spins opposed in all of the Ni2–Rh1 pairs at 2.57 Å, none of the Ni3–Ni3 pairs at 2.58 Å, all of the Ni1–Ni2 pairs at 2.62 Å and all of the Ni2–Ni3 pairs at 3.71 Å (0.4 to 0.8 μB on Ni, 0.2 μB on Rh and 0.1 μB on Pt)", "energy_meV_per_magnetic_atom": 40}]}, "structure": {"cell": {"a": 3.712, "b": 11.172, "c": 7.424}, "sites": [["Ni", "2a", 0, 0, 0], ["Ni", "4i", 0, 0.3348, 0], ["Ni", "4j", 0, 0.3304, 0.5], ["Rh", "4l", 0, 0.5, 0.2405], ["Rh", "8n", 0, 0.1689, 0.2443], ["Pt", "2d", 0, 0, 0.5]], "relaxed_in": "r²SCAN", "starting_structure": "a calculated one from the Alexandria database"}, "ground_state": {"method": "r²SCAN", "program": "dft", "energy_above_hull_meV_per_atom": 54}, "notes_on_the_results": {"notes": ["By their coarse meshes of k-points, the list's energies can be several meV off.", "The polarisation is averaged over about 0.1 eV, and is negative since it favours the minority spin.", "This is the lowest state found from 49 collinear starts. The list's distances and energies, per Ni or Rh atom, are from rougher runs with fewer k-points, on the structure relaxed from parallel spins. With the two compared states relaxed and with the full k-points, the best other state lies 27 meV per Ni or Rh atom higher. The list leaves out further states, from +37 up."]}}